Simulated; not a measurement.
{"formula": "Sc3Mg2Ni2", "space_group": "Cmmm", "property": "magnetic moments under pressure", "method": {"name": "r²SCAN, from cells of slightly less and more volume with the shape and atoms relaxed, at 0 K", "program": "dft", "known_error": "In our tests of r²SCAN on three strongly magnetic metals, the net moment's fall with pressure was within 12% of the measured one in two of them, but three times too small in YFe₂, and in 29 crystals whose d ln m/d ln V was 1 or more, another meta-GGA found no magnetic order in half, and typically differed by a factor of two in the rest."}, "notes": ["The remaining notes are on the crystal's structure and ground state.", "r²SCAN can give a metal moments that are too large, or that the real one lacks, and can choose the wrong order."], "caution": "The crystal's structure or ground state is in some doubt; see the notes after the results.", "values": {"log_moment_slope_with_log_volume": 0.86, "hydrostatic_bulk_modulus_GPa": 63.8}, "structure": {"cell": {"a": 3.661, "b": 21.687, "c": 3.43}, "sites": [["Sc", "2a", 0, 0, 0], ["Sc", "4i", 0, 0.1801, 0], ["Mg", "4j", 0, 0.4115, 0.5], ["Ni", "4j", 0, 0.2838, 0.5]], "relaxed_in": "r²SCAN", "starting_structure": "a calculated one from the Alexandria database"}, "ground_state": {"method": "r²SCAN", "program": "dft", "energy_above_hull_meV_per_atom": 44, "magnetic_order": "antiferromagnetic", "kind_of_order_is_decided_in_this_method": false}, "notes_on_the_results": {"notes": ["With 2% less and more volume (steps of 0.02 in ln V), and the shape and atoms relaxed, in the same magnetic order, the pressure changes by +1.34 and −1.22 GPa, which is a bulk modulus of 63.8 GPa. Each 1% of volume changes a by 0.16%, b by 0.54% and c by 0.30%.", "The integral of the spin density's size, which is 0.10 μB per atom, changes by −1.56% when squeezed and by +1.88% when stretched, so d ln m/d ln V is 0.86.", "The remaining notes are on the crystal's structure and ground state.", "The magnetic order is undecided, since the lowest states are too close to rank with confidence."]}, "run_times": {"this_property": ["r²SCAN relaxation in a fixed cell, 6 runs (14 atoms, 336 k-points, spin-polarised): from 52 s (1 step) to 3.0 min (4 steps) on 16 vCPUs, summing to 9.8 min."]}}